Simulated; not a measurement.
{"property": "binding of a point defect to a dislocation", "host": "GaN", "host_structure": "wurtzite", "dislocation": "perfect basal screw dislocation", "burgers_vector": "1/3⟨11-20⟩, 3.18 Å long", "line": "⟨11-20⟩", "form": "shuffle set, in the middle of a six-membered ring (rings as seen along the line)", "defect": "interstitial Cu", "series": ["Interstitials at the perfect basal screw dislocation (shuffle set) in GaN, by defect", "Interstitial Cu at the dislocations of GaN, by dislocation"], "definition": "The defect's energy in the perfect crystal less that at its best place found at the core, each over the same cell without it, so that a positive value means attraction. The defect is defined by the atoms added and removed, and may take any shape. The main value has the Fermi level at the middle of each method's own gap, and on each side the charge that HSE06 makes stable there, among those found. The cores' own bands keep their filling.", "cell": "A periodic cell of 576 atoms, 12.7 Å long along the line, has two straight dislocations of opposite sign. Each lies 16 Å from the nearest other, and the cell was strained to cancel its mean stress, except along the line. They were begun undissociated, and the cell is too small for widely split partials. One dislocation takes the defect.", "method": "Plane-wave PAW DFT in our DFT code, at 0 K, with no vibrations or spin–orbit coupling. Every run has a cutoff of 330 eV (the middle of its fade, and below the program's default for many elements) and Gaussian smearing of 0.01 eV. r²SCAN relaxed the structures, at its own lattice. The values in HSE06 and a dielectric-dependent r²SCAN hybrid (18.4% exact exchange, which is 1/ε∞ in r²SCAN) are single points on those. Each supercell's energy follows our DFT code's search for lower electronic states, magnetic ones included. The reference is a perfect supercell of 576 atoms with the same length along the line. Forces are under 0.02 eV/Å, at the k-point (¼, ¼, ¼). Charged cells have Kumagai and Oba's correction, with r²SCAN's static permittivity (a mean of 9.9), and the two cells are aligned by the potential at the atoms farthest from the cores. A charge counts only where our own test finds its carriers bound to the defect, and not spread through the cell or along a core. A carrier that only a hybrid's own relaxation would trap is missed.", "search": "At the core the learned potential PET-MAD made 96 relaxations, from unlike hollows and other places and from random leaps. At each charge of the main search another learned potential relaxed 76 starts. In 256 more in all, the interstitial had changed places with a near atom. DFT relaxed 22 structures: the lowest of those, and at other charges its own lowest and some with a bond opened. The perfect crystal was searched likewise, with 7 in DFT.", "known_errors": "This kind of calculation missed its small check against measurements. In Si, r²SCAN binds neutral O 44% and neutral B 90% more strongly than measured, and neutral Au 53% more weakly, though measurements average over sites. A weaker check of sites, mostly against images of nitride alloys, passed with 9 of 10: in eight cases in GaN, AlN and diamond (four from one experiment) r²SCAN puts the solute on the observed side of the core, as its size alone would, and in GaN it picks the dislocation that gathers more Al, but not the one that gathers more Mg. Binding energies in other hosts, and the charge levels, are unchecked. In 15 repeats, a cell with 1.8 times the atoms changed r²SCAN's binding by 0.025 eV (3%) on average, and by up to 0.08 eV (20%) for a charged dopant in GaAs. In 5, a longer line changed it by 0.016 eV (1%) on average. In 29 random cases, two searches from different seeds, one twice as wide and neither with exchanges of atoms, gave main values within 0.05 eV in 25. For a vacancy and an interstitial in SiC they differed by 0.6 and 0.7 eV (19 and 66%). In 6 cases the energy at some charge differed by over 0.1 eV, so the other charges and the levels are less sure. On 67 bindings in 14 semiconductors, r²SCAN in VASP differed by 0.024 eV (2%) on average, and at most by 0.18 eV (43%), for Cu in InP. That leaves out five in which VASP ended in another spin state, and those in which it gave no value. In 58 tests of r²SCAN, PBEsol and RPBE on small cells, these settings gave forces within 0.5% of those at 600 eV with the default cores.", "doubts": ["Some of these results are doubtful; see the notes after them."], "charge": {"at_the_core": 1, "in_the_perfect_crystal": 1}, "binding_energy_eV": {"r²SCAN": 1.93, "HSE06": 1.84, "dielectric-dependent r²SCAN hybrid": 2.14}, "agreement": "All find attraction. They span 0.30 eV, or 15% of their mean size.", "by_charge": {"+3": {"r²SCAN at the core": "leaves holes in a band", "r²SCAN in the perfect crystal": "leaves holes in a band"}, "+2": {"r²SCAN at the core": "2 N at 1.85–1.87 Å, 1.0 μB", "r²SCAN in the perfect crystal": "not calculated"}, "+1": {"r²SCAN at the core": "2 N at 1.81–1.85 Å, 0.0 μB", "r²SCAN in the perfect crystal": "3 N + 6 Ga at 1.99–2.40 Å, 0.0 μB", "binding_eV": {"r²SCAN": 1.93, "HSE06": 1.84}}, "0": {"r²SCAN at the core": "2 N at 1.81–1.82 Å, 1.0 μB", "r²SCAN in the perfect crystal": "leaves electrons in a band"}, "−1": {"r²SCAN at the core": "2 N at 1.80–1.81 Å, 0.0 μB", "r²SCAN in the perfect crystal": "leaves electrons in a band"}, "−3": {"r²SCAN at the core": "leaves electrons in a band", "r²SCAN in the perfect crystal": "not calculated"}}, "charge_levels": {"about": "Transitions between the charges that count, in eV above the perfect crystal's valence edge, so with no shallow, hydrogen-like ones. HSE06 has only the charges that r²SCAN makes stable in or near its gap, at the core or in the crystal. The core's are given only within the window in which the clean core stays neutral, as judged by the clean array's bands and by opening a bond to trap two carriers, with like trials of one. Here it's narrowed by a deeper trap, which separate runs found by relaxing a guest's charged form without the guest.", "r²SCAN": {"crystal's_gap": 2.37, "in_the_perfect_crystal": "none found", "window": [0.16, 2.15], "at_the_core": {"+2/+1": 0.35, "+1/0": 1.98}, "binding_eV_with_the_Fermi_level_at_the_window's_ends": [2.12, 2.11]}, "HSE06": {"crystal's_gap": 3.21, "in_the_perfect_crystal": "none found", "window": [0.24, 2.98], "at_the_core": {"+2/+1": 0.77, "+1/0": 2.57, "0/−1": 2.73}, "binding_eV_with_the_Fermi_level_at_the_window's_ends": [2.37, 2.5]}}, "by_place": {"about": "r²SCAN's binding at each unlike place that it relaxed, with the charge +1 there and in the perfect crystal.", "columns": ["x from the core's middle (Å)", "y", "the clean site's volume (% over the crystal's)", "nearest atoms", "binding (eV)"], "rows": [[-0.6, -1.6, 1.7, "2 N at 1.81–1.85 Å", 1.93], [-1.3, -0.1, 1.3, "2 N at 1.79 Å", 1.92], [-0.7, 0.2, 1.3, "2 N + 2 Ga at 1.91–2.37 Å", 1.65], [-2.0, 1.0, 0.6, "2 N + 1 Ga at 1.79–2.23 Å", 1.58], [0.0, -0.3, 2.1, "2 N + 1 Ga at 1.86–2.25 Å", 1.52]]}, "structures_in_r²SCAN": {"about": "Of the main states. Atoms are given in Å from the guest, with z along the line, and at the core y normal to (0001). The crystal's nearest neighbours are 1.95 Å apart. An interstitial's clean site is the six nearest atoms of the clean cell. A Löwdin charge depends on its basis, and suits only a comparison of the two places.", "clean_core": {"period_ang": 3.18, "in_6.37_ang_of_line": {"rings_of_3_4_5_or_7_atoms": {}, "atoms_without_their_four_usual_neighbours": {}}, "shortest_and_longest_bonds_ang": {"Ga–N": [1.9, 2.14]}, "least_and_greatest_bond_angle_deg": [91, 130]}, "at_the_core": {"ang_from_the_core's_middle": 1.7, "clean_site's_Voronoi_volume_percent_over_the_crystal's": 1.7, "electron's_potential_energy_at_the_clean_site_over_the_far_atoms'_eV": -0.13, "nearest_atoms": "2 N at 1.81–1.85 Å", "host_atoms_that_moved_over_0.3_bonds": 6, "Lowdin_charge_e": 0.94, "moment_added_to_the_cell_muB": 0.0, "charge_correction_eV": 0.08, "atoms": ["Cu 0.00 0.00 0.00", "N 0.05 -0.11 1.81", "N 0.06 -0.02 -1.85", "Ga -1.48 0.94 -1.61", "Ga 1.81 0.79 -1.35", "Ga -0.15 -2.02 1.43", "Ga -1.44 0.93 1.80", "N 2.61 0.08 0.30", "Ga -0.16 -1.94 -1.93", "N -1.14 -2.48 -0.32", "Ga 1.74 0.73 2.05", "Ga 2.59 -1.88 0.05", "N 1.58 2.69 -0.80", "N -1.27 2.76 1.34", "N -3.11 0.11 -1.19", "Ga -0.23 3.32 -0.34", "N 1.67 -2.54 -1.60", "N 1.69 -2.57 1.61"]}, "in_the_perfect_crystal": {"nearest_atoms": "3 N + 6 Ga at 1.99–2.40 Å", "host_atoms_that_moved_over_0.3_bonds": 0, "Lowdin_charge_e": 0.98, "moment_added_to_the_cell_muB": 0.0, "charge_correction_eV": 0.09, "atoms": ["Cu 0.00 0.00 0.00", "N -0.95 0.60 -1.64", "N -0.95 0.60 1.64", "N 1.90 0.60 0.00", "Ga 0.98 1.32 -1.70", "Ga 0.98 1.32 1.70", "Ga -1.97 1.31 0.00", "Ga -0.96 -1.45 -1.66", "Ga 1.92 -1.45 0.00", "Ga -0.96 -1.45 1.66", "N 0.92 -2.02 -1.60", "N 0.92 -2.02 1.60", "N -1.86 -2.02 0.00"]}}, "notes_on_the_results": {"doubts": ["Atoms over two bonds from the defect moved by up to 0.7 Å, so the core has shifted or been rebuilt, and the value holds for one defect in each 13 Å of line."]}, "run_times": ["r²SCAN relaxation of the host alone in the dipole's cell, with a search for lower electronic states, in our DFT code (576 atoms): 417 s on 32 vCPUs (AMD EPYC).", "a search of a defect's sites and shapes, with the learned potential PET-MAD, 2 runs (576 atoms): 553 to 595 s each on 16 vCPUs (AMD EPYC, Intel Xeon).", "r²SCAN relaxation of the defect in the dipole's cell, with a search for lower electronic states, in our DFT code, 22 runs (577 atoms): 41 to 173 s each on one H100.", "relaxations with a learned potential, and not DFT, 15 runs (577 atoms): 7 to 38 s each on one shared H100.", "r²SCAN relaxation of the host after the guest has left, in the dipole's cell, with a search for lower electronic states, in our DFT code, 4 runs (576 atoms): 36 to 39 s each on one H100.", "HSE06 single point of the defect in the dipole's cell, with a search for lower electronic states, in our DFT code, 4 runs (577 atoms): 69 to 81 s each on one H100.", "HSE06 single point of the host alone in the dipole's cell, with a search for lower electronic states, in our DFT code (576 atoms): 57 s on one H200.", "r²SCAN relaxation of carriers that the clean core traps, in the dipole's cell, with a search for lower electronic states, in our DFT code, 4 runs (576 atoms): 450 to 2,179 s each on 32 vCPUs (AMD EPYC, Intel Xeon).", "dielectric-dependent r²SCAN hybrid single point of the defect in the dipole's cell, with a search for lower electronic states, in our DFT code (577 atoms): 88 s on one H100.", "dielectric-dependent r²SCAN hybrid single point of the host alone in the dipole's cell, with a search for lower electronic states, in our DFT code (576 atoms): 71 s on one H200.", "r²SCAN relaxation of the host alone in the perfect supercell, with a search for lower electronic states, in our DFT code (576 atoms): 513 s on 32 vCPUs (AMD EPYC).", "r²SCAN relaxation of the defect in the perfect supercell, with a search for lower electronic states, in our DFT code, 7 runs (577 atoms): 38 to 65 s each on one H100.", "HSE06 single point of the defect in the perfect supercell, with a search for lower electronic states, in our DFT code (577 atoms): 68 s on one H100.", "HSE06 single point of the host alone in the perfect supercell, with a search for lower electronic states, in our DFT code (576 atoms): 57 s on one H200.", "dielectric-dependent r²SCAN hybrid single point of the defect in the perfect supercell, with a search for lower electronic states, in our DFT code (577 atoms): 81 s on one H100.", "dielectric-dependent r²SCAN hybrid single point of the host alone in the perfect supercell, with a search for lower electronic states, in our DFT code (576 atoms): 70 s on one H200."]}